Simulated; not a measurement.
{"material": "amorphous Al₅₅Si₄₅ oxynitride with 30% N", "nominal_atomic_percent": {"Al": 22.0, "N": 18.0, "O": 42.0, "Si": 18.0}, "how_its_cells_were_made": "The learned potential PET-MAD-S 1.6 cooled 6 melts of about 100 atoms (starting temperature 3600 to 4400 K) at 79 to 96 K/ps, with its pressure corrected to DFT's, to 45% of their starting temperature, and then to 300 K in a few ps. VASP, in r²SCAN+rVV10 without spin, then relaxed each glass's atoms and volume at 0 K. Springs kept the hot anions from pairing. So fast a quench leaves more disorder than a real glass has, and the composition may really crystallise or unmix.", "cell": "Number 1 of 6. One cell's values scatter about the glass's.", "atoms_in_the_cell": {"Al": 22, "N": 18, "O": 42, "Si": 18}, "structure": {"method": "A learned potential's quench, last relaxed in r²SCAN+rVV10 by our DFT code.", "cubic_cell_side_angstrom": 10.47, "positions_angstrom": {"Al": [[8.44, 6.52, 1.18], [2.35, 9.82, 10.14], [3.91, 7.53, 0.64], [0.44, 1.19, 3.79], [2.44, 6.67, 3.17], [10.1, 6.69, 3.59], [7.05, 9.77, 7.18], [3.59, 4.49, 2.11], [4.87, 5.14, 7.73], [6.38, 5.91, 9.56], [8.63, 1.99, 7.75], [7.29, 6.56, 6.36], [9.0, 4.48, 5.37], [2.27, 1.89, 9.29], [2.85, 1.65, 2.08], [9.53, 7.96, 6.12], [6.69, 6.06, 3.41], [0.69, 10.39, 7.36], [8.12, 1.72, 4.91], [6.42, 8.92, 1.75], [3.83, 2.61, 7.04], [7.4, 0.89, 9.99]], "N": [[2.14, 7.6, 10.11], [9.1, 6.13, 6.51], [7.11, 5.15, 5.07], [0.29, 1.32, 1.94], [5.0, 3.87, 6.52], [8.53, 5.6, 2.79], [0.9, 7.13, 2.32], [3.98, 1.34, 5.82], [10.28, 1.49, 7.14], [4.64, 10.01, 4.39], [1.85, 3.38, 2.22], [9.33, 0.41, 4.4], [1.14, 2.61, 4.84], [3.13, 7.83, 4.39], [9.59, 3.73, 1.12], [7.97, 3.01, 6.35], [6.28, 2.36, 4.44], [5.45, 7.3, 10.13]], "O": [[5.6, 4.34, 9.23], [0.7, 7.49, 5.27], [7.76, 5.28, 0.0], [6.56, 9.72, 0.12], [0.17, 5.03, 4.18], [0.78, 9.44, 0.55], [3.43, 5.78, 8.37], [9.66, 4.76, 8.95], [2.72, 0.98, 0.46], [1.87, 0.22, 8.66], [10.24, 9.0, 7.29], [5.34, 4.64, 2.9], [7.05, 7.31, 1.87], [6.83, 0.41, 5.81], [8.95, 3.16, 3.93], [4.01, 9.31, 10.22], [4.02, 3.68, 0.61], [8.96, 0.46, 0.14], [7.72, 8.3, 6.51], [8.25, 2.7, 9.38], [2.62, 7.95, 7.23], [2.12, 2.76, 7.46], [0.91, 6.3, 8.05], [0.06, 4.15, 6.62], [9.71, 7.23, 0.23], [1.95, 9.9, 5.78], [4.45, 2.2, 2.61], [3.48, 6.24, 1.78], [7.71, 0.54, 8.25], [9.0, 8.05, 4.28], [6.0, 1.88, 10.42], [5.64, 9.3, 8.07], [7.18, 3.15, 2.07], [2.27, 0.6, 3.51], [4.68, 8.54, 2.17], [5.83, 7.38, 4.27], [2.72, 4.99, 3.85], [3.99, 2.32, 8.84], [6.32, 6.18, 7.77], [9.48, 9.34, 2.19], [1.02, 2.81, 10.06], [7.14, 9.8, 3.09]], "Si": [[3.13, 0.23, 4.88], [8.84, 4.02, 10.09], [10.05, 10.47, 1.17], [1.41, 3.98, 3.85], [8.59, 3.91, 2.51], [2.31, 6.92, 8.49], [2.1, 8.17, 5.7], [10.16, 5.43, 7.6], [4.97, 3.01, 9.99], [4.64, 8.4, 3.86], [5.46, 0.89, 5.07], [5.46, 8.9, 9.59], [0.79, 2.68, 6.51], [0.72, 7.67, 0.72], [5.79, 3.04, 2.93], [8.67, 9.56, 3.58], [0.58, 2.82, 1.14], [6.47, 3.69, 5.73]]}}, "density": {"method": "The volume that VASP's r²SCAN+rVV10 gave after the learned potential's quench.", "known_error": "It was 4% from the measured density (root mean square) in 45 oxide glasses and dense films.", "g_per_cm3": 2.93}, "thermal_conductivity": {"method": "Calculated by the harmonic theory of Allen and Feldman, in r²SCAN+rVV10 without spin, by our plane-wave PAW DFT code. That relaxed the cell's atoms again at its volume, to 0.003 eV/Å, and found its force constants by perturbation theory, at 500 eV and Γ. They were interpolated to 4×4×4 wavevectors, with the long-ranged forces of the Born charges. A mode's diffusivity sums its couplings to the others by the heat flux, and we gave that sum's delta function a Gaussian's standard deviation of 1.6 meV, which is four spacings of the lower half of the modes. The modes have Bose–Einstein statistics, and the structure is frozen at every temperature. Anharmonicity, the long free paths of sound waves, any electrons' heat and a film's interfaces are left out.", "known_error": "It usually reads low, and it failed its check on films. For about 55 bulk oxide glasses at room temperature, it gave a median 0.8 of the measured value, and 0.65 to 1.1 for eight in ten. About a quarter of those were measured as diffusivities, which we multiplied by our own heat capacities. For 19 oxide and nitride films the median was 0.8 too, but that range was 0.5 to 1.6, and it predicted the changes between one laboratory's films no better than assuming none. In–Zn and In–Ga–Zn oxides read 0.45 to 0.75, and no oxide of Hf or Zr could be checked. Other temperatures are nearly unchecked, and the cold values can be much lower still, as Si₃N₄'s was at 100 K.", "cautions": ["Some of these results are doubtful; see the notes after them."], "at_300_k_w_per_m_k": 1.33, "along_x_y_and_z_at_300_k_w_per_m_k": [1.43, 1.31, 1.26], "by_temperature_w_per_m_k": {"100 K": 0.524, "150 K": 0.822, "200 K": 1.05, "250 K": 1.21, "300 K": 1.33, "400 K": 1.49, "500 K": 1.59, "600 K": 1.65}, "notes_on_the_results": {"cautions": ["In this cell, halving or doubling the Gaussian changes the value at 100 K by 10%."]}}, "dielectric_response": {"method": "Perturbation theory in r²SCAN+rVV10 by our DFT code, on a shifted 2×2×2 mesh, with the ions' part from the harmonic modes at Γ. One soft mode can dominate that part in a cell.", "known_error": "These weren't themselves checked against measurements. In 356 oxide cells both constants were a median 2% above those of a method in VASP, whose static constant erred by about 25% against measured oxides. That one was 1.6 to 1.8 times too high for five of nine films with much La or Zr, and only 0.4 to 0.6 of the four highest measured constants, those of Nb₂O₅, SrTa₂O₆, LaLuO₃ and a bismuth borate.", "electronic_dielectric_constant": 3.02, "static_dielectric_constant": 7.8, "mean_born_charges_e": {"Al": 2.8, "N": -2.18, "O": -1.89, "Si": 3.17}}, "run_times": ["r²SCAN+rVV10 relaxation, perturbation theory with a field and Allen–Feldman sums in our DFT code (100 atoms): 327 s on 16 vCPUs (AMD EPYC)."]}